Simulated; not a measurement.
{"formula": "AgCoS2", "space_group": "P6_3/mmc", "property": "phonon spectrum", "method": {"name": "harmonic phonons by finite displacements in r²SCAN", "program": "The DFT code for the forces and phonopy 4.13 for the interpolation, with our own scripts for the force constants and sums", "known_error": "In our tests of r²SCAN on insulators without moments, the highest optical frequency at Γ, without any longitudinal shift, was typically 1.3% from the measured one (91 crystals) and the entropy at 298 K 1.2% (62), with nine in ten within about 6 and 4%, but one soft polar mode was 30% too low."}, "notes": ["The force constants are from frozen waves at 4 distinct wavevectors, on a superlattice that is at least 6 Å across.", "The LO–TO splitting is from Born charges and ε∞ found by perturbation theory with r²SCAN.", "On a superlattice under 10 Å across the displacements may be off by 5% or more, since it has few of the long waves on which they rest.", "The sums over the modes are given whether or not the crystal survives to each temperature, and leave out anharmonicity and thermal expansion.", "An instability between the calculated wavevectors could be missed, as could a weak one to a uniform strain.", "The Debye temperature is that of a Debye spectrum with the same mean frequency, and can lie far from the usual one, which rests on the sound waves.", "The dispersion's lines are in the reciprocal axes of the conventional cell, and run from Γ up to the wave that doubles the primitive cell. A point with * is interpolated, which is least sure for the lowest branches, and can make a real mode imaginary. At ζ = 0 the longitudinal modes have their shift for that direction. On a superlattice under 10 Å across, a low mode with * can be off by half or more, as one was in our test of HfVGe.", "The remaining notes are on the crystal's structure and ground state.", "r²SCAN puts Cu's and Ag's filled d levels too high, so such a compound's gap is typically 0.6 to 1.1 eV too narrow, and can close."], "values": {"has_imaginary_modes": false, "highest_frequency_cm-1": 415, "optical_frequencies_at_gamma_cm-1": [27, 27, 53, 53, 70, 70, 147, 161, 219, 287, 287, 294, 294, 396, 396, 396, 400, 402, 402, 408, 415], "frequencies_at_zone_boundary_cm-1": {"A": [16, 16, 16, 16, 63, 63, 63, 63, 82, 82, 204, 204, 290, 290, 290, 290, 397, 397, 399, 399, 399, 399, 412, 412], "M": [33, 41, 50, 52, 125, 129, 186, 189, 226, 226, 278, 287, 313, 313, 330, 332, 350, 354, 366, 369, 373, 375, 379, 382], "L": [37, 37, 51, 51, 127, 127, 188, 188, 226, 226, 282, 282, 313, 313, 332, 332, 351, 351, 371, 371, 371, 371, 381, 381]}, "dispersion_cm-1": {"(ζ, 0, 0)": {"ζ = 0": [0, 0, 0, 27, 27, 53, 53, 70, 71, 147, 161, 219, 287, 287, 294, 294, 396, 396, 396, 400, 402, 403, 408, 415], "ζ = 1/8*": [37, 40, 44, 51, 53, 68, 86, 101, 115, 146, 167, 217, 287, 294, 298, 304, 391, 392, 394, 394, 398, 401, 404, 410], "ζ = 1/4*": [43, 46, 48, 52, 80, 123, 130, 138, 187, 193, 199, 218, 285, 294, 320, 326, 378, 380, 383, 384, 389, 396, 397, 397], "ζ = 3/8*": [36, 43, 50, 52, 110, 134, 167, 171, 213, 222, 267, 271, 282, 291, 340, 342, 360, 361, 368, 371, 379, 384, 385, 388], "ζ = 1/2": [33, 41, 50, 52, 125, 129, 186, 189, 226, 226, 278, 287, 313, 313, 330, 332, 350, 354, 366, 369, 373, 375, 379, 382]}, "(ζ, ζ, 0)": {"ζ = 0": [0, 0, 0, 27, 27, 53, 53, 70, 71, 147, 161, 219, 287, 287, 294, 294, 396, 396, 396, 400, 402, 403, 408, 415], "ζ = 1/6*": [42, 45, 49, 51, 90, 137, 147, 153, 195, 212, 217, 218, 291, 302, 322, 327, 374, 375, 377, 382, 389, 390, 392, 393], "ζ = 1/4*": [39, 43, 48, 48, 120, 134, 208, 214, 226, 226, 270, 273, 307, 317, 330, 332, 355, 358, 359, 361, 364, 378, 382, 383], "ζ = 1/3*": [41, 45, 45, 45, 130, 130, 220, 231, 266, 266, 269, 269, 330, 330, 332, 335, 335, 341, 344, 347, 370, 370, 376, 376], "ζ = 1/2": [33, 41, 50, 52, 125, 129, 186, 189, 226, 226, 278, 287, 313, 313, 330, 332, 350, 354, 366, 369, 373, 375, 379, 382]}, "(0, 0, ζ)": {"ζ = 0": [0, 0, 0, 27, 27, 53, 53, 70, 70, 147, 161, 222, 287, 287, 294, 294, 396, 396, 396, 400, 402, 402, 408, 415], "ζ = 1/8*": [4, 4, 21, 26, 26, 54, 54, 70, 70, 136, 170, 221, 287, 287, 293, 293, 396, 396, 396, 399, 402, 402, 408, 415], "ζ = 1/4*": [8, 8, 23, 23, 42, 56, 56, 68, 68, 119, 183, 218, 288, 288, 293, 293, 396, 397, 397, 399, 401, 401, 409, 414], "ζ = 3/8*": [12, 12, 20, 20, 60, 60, 62, 66, 66, 101, 194, 212, 289, 289, 292, 292, 396, 398, 398, 398, 400, 400, 411, 413], "ζ = 1/2": [16, 16, 16, 16, 63, 63, 63, 63, 82, 82, 204, 204, 290, 290, 290, 290, 397, 397, 399, 399, 399, 399, 412, 412]}}, "density_of_states": {"bin_width_cm-1": 25, "percent_of_modes": [0, 14, 4, 2, 4, 6, 2, 4, 8, 3, 2, 9, 5, 8, 12, 18, 2]}, "mean_frequency_cm-1": 247, "mean_frequency_by_element_cm-1": {"Ag": 84, "Co": 271, "S": 316}, "debye_temperature_of_the_mean_frequency_K": 473, "widest_gap_cm-1": 0, "zero_point_energy_meV_per_atom": 45.9, "vibrational_free_energy_meV_per_atom": {"50 K": 45, "100 K": 42, "200 K": 26, "298 K": 2, "600 K": -114, "1000 K": -324}, "vibrational_entropy_J_per_K_mol_atoms": {"50 K": 4.1, "100 K": 9.5, "200 K": 19.8, "298 K": 27.9, "600 K": 44.1, "1000 K": 56.6}, "isochoric_heat_capacity_J_per_K_mol_atoms": {"50 K": 5.5, "100 K": 10.9, "200 K": 18.7, "298 K": 21.7, "600 K": 24.1, "1000 K": 24.6}, "isochoric_specific_heat_at_298_K_J_per_g_K": 0.376, "mean_on_site_force_constant_N_per_m": {"Ag": 79, "Co": 286, "S": 200}, "rms_displacement_along_one_axis_at_298_K_Å": {"Ag": 0.154, "Co": 0.065, "S": 0.072}, "rms_displacement_along_one_axis_at_0_K_Å": {"Ag": 0.052, "Co": 0.036, "S": 0.044}, "rms_displacement_by_axis_at_298_K_Å": {"Ag": {"c": 0.068, "perpendicular to c": 0.182}, "Co": {"c": 0.061, "perpendicular to c": 0.067}, "S": {"c": 0.064, "perpendicular to c": 0.075}}}, "structure": {"cell": {"a": 3.348, "c": 14.136}, "sites": [["Ag", "2c", "1/3", "2/3", 0.25], ["Co", "2a", 0, 0, 0], ["S", "4f", "1/3", "2/3", 0.0813]], "relaxed_in": "r²SCAN", "starting_structure": "a calculated one from the Alexandria database"}, "ground_state": {"method": "r²SCAN", "program": "dft", "energy_above_hull_meV_per_atom": 0, "magnetic_order": "none"}, "notes_on_the_results": {"notes": ["The optical frequencies at Γ are without the shift of the longitudinal modes, which takes none above the highest.", "The zone's boundary is listed only where a wave doubles the cell. The softest mode there has 34% of its kinetic energy on S, 34% on Ag and 32% on Co, and moves the atoms mostly perpendicular to c.", "The spectrum has no gap wider than 6 cm⁻¹."]}, "run_times": {"this_property": ["r²SCAN single point (8 atoms, 576 k-points): 13 s on 4 vCPUs (AMD EPYC).", "r²SCAN single point, 17 runs: from 18 s (8 atoms, 576 k-points) to 42 s (16 atoms, 288 k-points) on 16 vCPUs (AMD EPYC), summing to 8.1 min.", "r²SCAN DFPT permittivity and Born charges with their ground state (8 atoms, 243 k-points, further k-points of its own for the field's response): 20 s on 16 vCPUs (AMD EPYC).", "phonopy, phonon spectrum and thermal properties from given force constants (8 atoms): 2 s on 4 vCPUs (AMD EPYC).", "phonopy, phonon density of states from given force constants (8 atoms): 2 s on 4 vCPUs (AMD EPYC).", "phonopy, phonon dispersion from given force constants (8 atoms): 2 s on 4 vCPUs (AMD EPYC).", "Together these used 2.3 vCPU-hours."]}}